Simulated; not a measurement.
{"formula": "NaCr2MoF8", "space_group": "C2/m", "property": "magnetocrystalline anisotropy and orbital moments", "method": {"name": "r²SCAN with spin–orbit coupling, in the projected form, by second variation, without the spins' canting", "program": "dft", "known_error": "Our tests hardly cover such a crystal, and so don't give its error. r²SCAN has no unique form for spins that can tilt. On 60 random magnets with small cells, in the DFT code but with older PAW data and coarser k-meshes, the spin–orbit part in its multicollinear form, which we trust less, differed from the projected form's by a median of 21%, and had the other sign for 6."}, "notes": ["With 4d and 5d ions we have set three insulators against measurements, whose sizes are uncertain by a factor of two or three. For SrRu₂O₆ and NaOsO₃ r²SCAN gave the measured easy axis, but a smaller size, by up to about five times, or fifteen with canting left out. For (NH₄)₂ReF₆, with rubidium standing in for its ammonium, it gave about twice the size that a powder's susceptibility suggests, and the other sign.", "The anisotropy is for 0 K, and includes the dipolar energy. We haven't tested the orbital moments against measurements.", "An element's sites are numbered as they come in the structure.", "The remaining notes are on the crystal's structure and ground state.", "The gap in r²SCAN+U may be too narrow, but a U on Mo or W can also open a gap in a crystal that is really a metal.", "r²SCAN+U can choose the wrong magnetic order, or give one to a crystal that really has none."], "caution": "Some of these results are doubtful; see the notes after them.", "values": {"anisotropy_constant_MJ_per_m3": 0.56, "anisotropy_energy_meV_per_magnetic_atom": 0.19, "easy_axis": "[3 0 −2]", "hard_axis": "[203]", "direction_is_clear_of_the_known_error": null, "orbital_moments_μB": {"spins along [3 0 −2]": {"Cr": -0.033, "Mo": -0.068, "F1": 0.001}, "spins along b": {"Cr": -0.014, "Mo": -0.074, "F1": 0.002}}}, "structure": {"cell": {"a": 7.04, "b": 6.728, "c": 6.878, "beta": 94.9}, "sites": [["Na", "2a", 0, 0, 0], ["Cr", "4i", 0.4914, 0, 0.757], ["Mo", "2c", 0, 0, 0.5], ["F", "4i", 0.2958, 0, 0.5259], ["F", "4i", 0.3148, 0, 0.0255], ["F", "8j", 0.0013, 0.2015, 0.7276]], "relaxed_in": "r²SCAN+U (U = 1 eV on Cr and 2.7 eV on Mo)", "starting_structure": "a calculated one from the Alexandria database"}, "ground_state": {"method": "r²SCAN+U", "program": "dft", "energy_above_hull_meV_per_atom": 87, "magnetic_order": "antiferromagnetic"}, "notes_on_the_results": {"notes": ["In the calculated order, spins are parallel out to 3.75 Å, and opposed in all of the Cr–Mo pairs at 3.80 Å and in none at 4.13 Å. The real crystal's pattern can be another.", "These values may be far off, even in sign, since it is an insulator whose Cr has 4 of one spin's d orbitals, and none of the other's, over 80% full.", "Spin–orbit coupling is added to the collinear state by second variation. In r²SCAN the spin moments within atomic spheres are Cr ±3.04, Mo ±1.74, F1 ±0.05, F2 ±0.04 μB. This calculation leaves out the U, so its moments and gap differ from the ground state's. The magnetic atoms are taken to be those of Cr and Mo. Without spin–orbit coupling, and on a rough k-mesh, the gap is about 1.4 eV.", "The easiest direction comes out as [3 0 −2]. Spins along b cost 0.189 meV per magnetic atom more, and along [203], the hardest, 0.378. The barrier between the first two is K = 0.56 MJ/m³. In our tests on insulators semilocal functionals have missed by as much as this K, so which direction is easiest is in some doubt.", "In meV per magnetic atom, the energy along b less that along [3 0 −2] is made of +0.120 from spin–orbit coupling in second variation and +0.069 from the dipolar fields between the atoms (without a sample's shape). Half the change in each element's spin–orbit energy is Na +0.000, Cr +0.242, Mo −0.116, F −0.005. That splits what two elements cause together equally between them, and would add up to the first part if second order were exact.", "Orbital moments are means over a site's atoms, projected on orthogonalised (Löwdin) atomic orbitals, in second variation, and positive where parallel to the atom's spin.", "The dipolar part is summed over the spin density of the run without spin–orbit coupling. It leaves out each atom's field on itself, taking an atom to be all the points that lie nearest to it. With touching spheres as the atoms, it would be +0.086 meV per magnetic atom, in place of +0.069.", "In its projected form, r²SCAN sees the spin density only along the direction that is being tested, so a tilt of the spins away from that direction has no exchange field. Symmetry lets the spins cant when they lie along some of these directions. The projected form leaves out the energy of that canting, which can exceed the whole anisotropy, and reverse its sign. Second variation in the multicollinear form, which includes canting but can also give an ion a false anisotropy, above all one of spin ½, would make the whole energy along b less that along [3 0 −2] +0.170 meV per magnetic atom, in place of +0.189.", "The finest k-mesh has 288 points, with a smearing of 0.05 eV. The directions are compared by their free energies at that smearing. The PAW data and the cutoff, of 627 eV, are the defaults of the DFT code.", "The remaining notes are on the crystal's structure and ground state.", "The lowest calculated mixture of competing phases rests on the fitted energy of Mo, with which that metal's compounds are usually off by 0.1 eV for each of its atoms, and seldom by over 0.3. Alloys and other metal-rich compounds of Mo are left out in r²SCAN+U, and one of them might lower the mixture."]}, "run_times": {"this_property": ["r²SCAN single point (24 atoms, 36 k-points, spin-polarised): 63 s on 4 vCPUs (Intel Xeon).", "NumPy and SciPy, dipolar sum over the spin density: 41 s on 4 vCPUs (Intel Xeon).", "r²SCAN single point with force-theorem magnetic anisotropy, continued from the converged state, 2 runs (24 atoms, 36 k-points, 288-point k-mesh for the non-self-consistent bands, spin-polarised): 7.0 to 11 min each on 4 vCPUs (Intel Xeon).", "Together these used 80 vCPU-minutes."]}}